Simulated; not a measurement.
{"formula": "Rb2Y2Se3S", "space_group": "P3m1", "property": "band gap", "method": {"name": "HSE06, without phonons or spin–orbit coupling, but for the values that name the coupling", "program": "dft", "known_error": "In our tests on 150 semiconductors to which it gave 1 to 4 eV, HSE06 missed the measured gap by 0.3 eV on average, and was up to about 1 eV too narrow in ionic ones."}, "notes": ["The change that spin–orbit coupling makes to the gap is from HSE06 made self-consistent with it.", "In our tests on 16 gaps under 4 eV, HSE06 with the coupling was 0.2 eV narrower than measured on average, and it can be 1 eV narrower in an ionic crystal."], "structure": {"cell": {"a": 4.154, "c": 15.68}, "sites": [["Rb", "1a", 0, 0, 0], ["Rb", "1b", "1/3", "2/3", 0.4925], ["Y", "1c", "2/3", "1/3", 0.2385], ["Y", "1c", "2/3", "1/3", 0.7463], ["Se", "1a", 0, 0, 0.3399], ["Se", "1a", 0, 0, 0.6457], ["Se", "1b", "1/3", "2/3", 0.8473], ["S", "1b", "1/3", "2/3", 0.1477]], "relaxed_in": "r²SCAN+rVV10", "starting_structure": "a calculated one from the Open Quantum Materials Database"}, "values": {"band_gap_eV": 2.77, "gap_type": "indirect", "valence_top_at": "Γ", "conduction_bottom_at": "M", "least_direct_gap_eV": 3.61, "least_direct_gap_at": "M", "band_gap_with_spin_orbit_eV": 2.61, "least_direct_gap_with_spin_orbit_eV": 3.54}, "ground_state": {"method": "r²SCAN+rVV10", "program": "dft", "energy_above_hull_meV_per_atom": 6, "band_gap_eV": 2.27, "magnetic_order": "none"}, "run_times": {"this_property": ["HSE06 single point (8 atoms, 72 k-points): 39 s on 16 vCPUs (Intel Xeon).", "r²SCAN+SOC single point with band energies (8 atoms, 36 k-points, with a search for the band edges over many further k-points): 10 s on 16 vCPUs (Intel Xeon).", "HSE06 single point with band energies (8 atoms, 36 k-points, bands at 2 k-points): 32 s on 16 vCPUs (Intel Xeon).", "HSE06+SOC single point (8 atoms, 36 k-points): 2.1 min on 16 vCPUs (Intel Xeon).", "r²SCAN single point, 2 runs (8 atoms): 6 s (72 k-points) and 9 s (225 k-points) on 4 vCPUs (AMD EPYC).", "r²SCAN single point with band energies, 2 runs (8 atoms, 72 k-points): 8 s (bands at 11 k-points) and 15 s (bands at 59 k-points) on 4 vCPUs (AMD EPYC).", "Together these used 58 vCPU-minutes."]}}